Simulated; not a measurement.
{"formula": "In3Ta3O6(BO3)2", "space_group": "P-62m", "property": "electric field gradients and quadrupole couplings", "method": {"name": "r²SCAN", "program": "dft", "known_error": "In our tests on 74 crystals, 83 quadrupole couplings of various elements lay typically 10% from the measured ones, and within 25% four times in five, though small ones can be far off."}, "notes": ["The gradients are for atoms at rest. Vzz is the tensor's principal value of largest size. A coupling is the size of eQVzz/h, for the isotope's tabulated quadrupole moment Q (Stone, IAEA, INDC(NDS)-0833, 2021). A site's number counts its element's sites in the structure's order.", "Spin–orbit coupling is left out, which can move the gradients at and beside In and Ta. In our tests it moved some heavy elements' by next to nothing, and Bi's in Bi₂Se₃ by over half.", "The remaining notes are on the crystal's structure and ground state.", "The gap in r²SCAN is typically 20 to 30% too narrow, by our tests."], "caution": "Some of these results are doubtful; see the notes after them.", "values": {"sites": {"In": {"Vzz_1e21_V_per_m2": 2.86, "asymmetry": 0.45, "Vzz_axis": "at right angles to c", "isotope": "115In", "quadrupole_coupling_size_MHz": 53.3, "highest_NQR_line_MHz": 8.74}, "Ta": {"Vzz_1e21_V_per_m2": -10.9, "asymmetry": 0.03, "isotope": "181Ta", "quadrupole_coupling_size_MHz": 832, "highest_NQR_line_MHz": 178}, "B": {"Vzz_1e21_V_per_m2": 2.42, "asymmetry": 0.0, "isotope": "11B", "quadrupole_coupling_size_MHz": 2.37, "highest_NQR_line_MHz": 1.19}, "O1": {"Vzz_1e21_V_per_m2": -1.43, "asymmetry": 0.95, "isotope": "17O", "quadrupole_coupling_size_MHz": 0.888, "highest_NQR_line_MHz": 0.237}, "O2": {"Vzz_1e21_V_per_m2": 1.85, "asymmetry": 0.15, "isotope": "17O", "quadrupole_coupling_size_MHz": 1.15, "highest_NQR_line_MHz": 0.343}, "O3": {"Vzz_1e21_V_per_m2": 6.69, "asymmetry": 0.65, "isotope": "17O", "quadrupole_coupling_size_MHz": 4.14, "highest_NQR_line_MHz": 1.16}}}, "structure": {"cell": {"a": 8.85, "c": 3.94}, "sites": [["In", "3f", 0.393, 0, 0], ["Ta", "3g", 0.7522, 0, 0.5], ["B", "2d", "1/3", "2/3", 0.5], ["O", "3f", 0.7414, 0, 0], ["O", "3g", 0.1772, 0, 0.5], ["O", "6k", 0.1917, 0.6909, 0.5]], "relaxed_in": "r²SCAN", "starting_structure": "a calculated one from the Open Quantum Materials Database"}, "ground_state": {"method": "r²SCAN", "program": "dft", "energy_above_hull_meV_per_atom": 117, "magnetic_order": "none"}, "notes_on_the_results": {"notes": ["By Löwdin's projections, In's p orbital along the axis of Vzz holds 0.18 electrons, and the two across it 0.23 each on average. These counts move charge from anions to cations, so they compare only between sites with like neighbours, and to about 0.03 electron. In our tests an imbalance of under 0.2 electron followed the gradient poorly.", "Where the asymmetry is near 1, Vzz's sign and axis say little."]}, "run_times": {"this_property": ["r²SCAN single point with electric field gradients (20 atoms, 250 k-points): 29 s on 4 vCPUs (AMD EPYC).", "r²SCAN single point (20 atoms, 250 k-points): 35 s on 4 vCPUs (AMD EPYC).", "Together these used 4.3 vCPU-minutes."]}}